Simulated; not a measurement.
{"material": "amorphous SiO₂/largely crystalline HfO₂ with an oxide layer of 50% Al and 50% Ba", "family": "dipole layers between amorphous silica and largely crystalline hafnia", "design": {"dopant": "Ba", "codopant": "Al", "share": 50}, "added_cations_1e14_per_cm2": {"Al": 3.63, "Ba": 3.63}, "method": "Learned potentials made this structure. NEP89 quenched the two films, and PET-MAD relaxed them, and then, with every mass set to 25 u, melted the middle of the stack at 5000 K, held it at 3200 K for 4.5 ps, cooled it to 1400 K in 9 ps and then to 100 K, and relaxed it. r²SCAN at 500 eV (PAW, Γ point, dipole correction) then relaxed it for up to 12 steps, towards 0.12 eV/Å. Atoms tagged 0 stayed where the potentials put them, and those tagged 2 moved as one body. The undoped stacks' and crystalline oxides' values were calculated beforehand in the DFT code, with the same PAW files. A threshold shift is the vacuum step of a blank, which is the same stack with a layer of HfO₂, less this stack's.", "check_against_measurements": "This method missed its check: for six elements, differences between mean shifts were 0.32 V off, where 0.25 was allowed and predicting no change gives 0.44. That supports a large change's direction, and not its size. The other quantities are unchecked. Measured with Al alone, in other stacks: +40 mV for each 10¹⁴/cm² (Suarez-Segovia et al., IEEE Electron Device Letters), and +0.12 V for 0.56 nm of its oxide (Zheng et al., IEEE Transactions on Electron Devices, 2022). No measured shift was compared for Ba.", "limits": "There is no silicon channel, gate metal or fixed charge, and the layer was put at the interface by hand. The potentials have no explicit long-range electrostatics. PET-MAD's energies favour large dipoles more than r²SCAN's do, so it probably exaggerates differences between layers. The slab's free faces can set its gap. The melt's height is fixed by an assumed volume for each oxide, which the added thickness mostly repeats.", "note": "This is one small glass. Its step scatters from glass to glass by 0.6 to 1.2 V, depending on the layer, so only the mean of many is a prediction. A state's shares are as the DFT code divides it among the atoms, and another division would give other shares.", "zero_of_the_shifts": "The blank only adds HfO₂ to HfO₂, which should shift nothing, yet its vacuum step lies 0.26 ± 0.05 V from that of the stack with no layer, for an unknown cause. So the zero of these shifts is unsure by about that much, and those from the blank were mostly more negative than the measured ones.", "threshold_shift_of_all_cells_V": {"mean": -0.695, "standard_error": 0.081, "cells": 128, "mean_from_the_stack_with_no_layer": -0.43}, "r2SCAN": {"vacuum_step_hafnia_less_silica_eV": -0.45, "slab_gap_eV": 3.735, "highest_filled_state_shares": {"O": 0.94, "Si": 0.0, "Hf": 0.04, "Ba": 0.0, "Al": 0.01}, "lowest_empty_state_shares": {"O": 0.42, "Si": 0.0, "Hf": 0.5, "Ba": 0.07, "Al": 0.01}, "threshold_shift_V": -1.07, "largest_force_left_eV_per_angstrom": 0.07, "dopants": {"Al": {"effective_coordination_number": 4.31, "oxygen_bond_angstrom": 1.803, "share_of_its_oxygens_on_Si": 0.14, "share_of_its_oxygens_on_Hf": 0.86}, "Ba": {"effective_coordination_number": 4.77, "oxygen_bond_angstrom": 2.7, "share_of_its_oxygens_on_Si": 0.76, "share_of_its_oxygens_on_Hf": 0.32}}, "Si_O_Si_bridges": 43, "oxygens_on_one_Si": 11, "O_O_bonds": 0}, "structure_from_the_learned_potentials": {"cell_angstrom": [10.5, 10.5, 29.0], "elements": "O Si O Si O O O Si O O Si Si O O Si Si O Si O Si O O O O O O Si O O Si Si O Si O O O O O O O O O Si O Si Si Si Si O O O O O O O O Si Si O O O O Si Si O O Si O O O O Si O O Hf O Hf O O O O O O O Hf Hf O Hf O O O O O O O O O O O Hf O Hf O O O Hf Hf O Hf O Hf O O O O Hf O O O O O Hf Hf Hf O Hf O Hf O O O O O Hf Hf O Hf Hf Hf O Hf O Hf O Ba O Al Al O Ba O Ba O O Al O Al Ba O O O O", "tags": "100110101110011100010110001110011100100000011001011110001000101100111110121121111111111222122111222222212111222122212121222111112221211222211122111111111111111111", "positions_angstrom": [[5.891, 0.778, 11.634], [8.084, 5.656, 6.452], [2.458, 1.23, 7.648], [1.214, 0.971, 13.594], [4.11, 6.35, 9.82], [4.621, 7.228, 5.357], [2.229, 2.609, 9.778], [8.967, 0.831, 7.036], [3.69, 6.735, 12.341], [4.688, 9.155, 12.365], [1.307, 1.967, 10.956], [7.81, 8.662, 6.654], [7.625, 8.585, 8.287], [8.332, 7.001, 10.286], [2.975, 6.127, 11.01], [7.924, 8.522, 9.858], [8.011, 5.58, 8.08], [2.859, 3.557, 5.619], [8.404, 7.239, 6.125], [4.293, 7.192, 15.908], [5.014, 1.647, 7.095], [0.854, 8.363, 15.583], [7.864, 2.486, 11.212], [6.356, 9.006, 6.022], [0.539, 3.223, 7.817], [4.599, 8.04, 7.82], [6.226, 2.335, 11.124], [9.173, 4.547, 10.162], [5.899, 9.613, 16.279], [5.016, 5.669, 5.771], [3.93, 6.607, 8.247], [6.738, 8.915, 10.849], [1.223, 7.37, 9.06], [2.447, 4.703, 11.305], [9.648, 1.973, 6.088], [4.716, 5.544, 7.349], [0.97, 0.47, 10.388], [10.43, 6.488, 8.804], [6.643, 5.344, 5.687], [5.637, 10.237, 8.61], [2.336, 6.854, 8.004], [2.965, 3.714, 7.23], [6.07, 1.26, 8.242], [5.416, 3.37, 11.965], [4.0, 8.001, 13.285], [10.417, 3.417, 6.298], [4.815, 8.59, 6.291], [2.25, 9.325, 15.444], [9.85, 0.458, 8.331], [9.26, 9.382, 10.311], [0.167, 10.401, 13.16], [10.463, 2.702, 11.338], [1.808, 7.246, 10.574], [3.967, 4.629, 5.024], [7.546, 1.38, 7.594], [0.984, 8.976, 8.896], [6.195, 9.782, 12.118], [3.644, 0.997, 6.506], [3.87, 9.921, 6.076], [9.304, 4.615, 6.067], [2.126, 1.632, 12.338], [1.226, 3.705, 5.315], [8.998, 5.872, 9.321], [9.064, 3.526, 11.408], [8.76, 9.914, 6.248], [3.258, 1.998, 5.259], [10.469, 10.094, 9.495], [7.106, 9.517, 13.38], [5.898, 2.278, 9.505], [9.035, 4.308, 12.809], [2.649, 8.609, 13.91], [2.073, 2.758, 8.183], [3.049, 4.923, 19.237], [3.319, 9.155, 22.154], [10.276, 6.682, 19.68], [1.235, 5.266, 14.091], [1.567, 8.04, 22.44], [1.435, 2.762, 20.266], [1.474, 7.675, 20.306], [2.621, 2.35, 17.866], [0.779, 2.324, 14.465], [9.868, 8.389, 17.964], [10.466, 2.298, 18.044], [7.02, 3.074, 17.806], [1.433, 9.282, 18.804], [3.435, 1.66, 19.599], [8.511, 8.731, 15.451], [10.317, 0.128, 23.542], [8.566, 4.225, 23.968], [5.065, 4.224, 23.976], [6.966, 8.517, 18.769], [8.569, 1.419, 23.917], [1.569, 9.479, 23.966], [5.127, 7.514, 20.303], [8.34, 0.511, 18.509], [8.9, 3.419, 15.848], [10.316, 9.155, 22.153], [8.566, 9.477, 23.968], [5.066, 6.668, 23.919], [3.318, 5.375, 23.544], [10.314, 1.378, 21.958], [3.319, 0.124, 23.545], [1.564, 6.669, 23.911], [8.575, 2.644, 20.338], [1.563, 1.42, 23.915], [10.175, 1.413, 19.85], [1.334, 4.088, 18.568], [7.028, 5.47, 19.358], [6.817, 0.126, 23.545], [3.319, 3.905, 22.154], [8.565, 2.789, 22.442], [10.046, 0.464, 16.281], [6.813, 3.906, 22.155], [3.319, 1.378, 21.962], [5.067, 9.476, 23.972], [1.182, 1.69, 16.514], [6.812, 6.629, 21.963], [10.143, 4.811, 19.484], [6.814, 9.157, 22.152], [1.872, 0.346, 19.787], [10.316, 6.627, 21.958], [8.566, 8.04, 22.442], [6.815, 5.374, 23.546], [10.106, 4.142, 14.471], [3.238, 8.348, 18.654], [8.338, 1.771, 16.851], [3.533, 8.63, 16.197], [3.328, 6.735, 19.827], [1.57, 4.227, 23.968], [3.318, 6.628, 21.961], [5.07, 1.419, 23.921], [4.59, 0.292, 18.854], [8.568, 6.666, 23.912], [1.188, 6.098, 15.946], [6.869, 3.502, 19.66], [10.318, 3.903, 22.153], [5.067, 8.038, 22.444], [1.568, 2.789, 22.441], [10.318, 5.375, 23.542], [7.462, 1.026, 15.358], [5.176, 9.105, 17.96], [10.119, 9.922, 19.79], [5.066, 2.788, 22.445], [6.815, 1.38, 21.961], [3.529, 4.032, 13.451], [5.276, 7.007, 17.148], [9.904, 9.189, 16.335], [6.847, 7.094, 20.02], [5.007, 7.395, 14.429], [9.698, 8.113, 13.162], [3.226, 6.015, 15.747], [3.702, 9.904, 9.873], [1.087, 6.311, 18.048], [2.226, 0.411, 14.814], [7.172, 9.844, 15.131], [9.715, 5.955, 15.421], [8.588, 9.311, 18.993], [7.534, 5.605, 16.685], [1.818, 10.171, 17.02], [1.128, 4.063, 16.501], [8.588, 7.727, 20.292], [5.056, 2.839, 20.27]]}, "structure_after_r2SCAN": {"cell_angstrom": [10.5, 10.5, 29.0], "elements": "O Si O Si O O O Si O O Si Si O O Si Si O Si O Si O O O O O O Si O O Si Si O Si O O O O O O O O O Si O Si Si Si Si O O O O O O O O Si Si O O O O Si Si O O Si O O O O Si O O Hf O Hf O O O O O O O Hf Hf O Hf O O O O O O O O O O O Hf O Hf O O O Hf Hf O Hf O Hf O O O O Hf O O O O O Hf Hf Hf O Hf O Hf O O O O O Hf Hf O Hf Hf Hf O Hf O Hf O Ba O Al Al O Ba O Ba O O Al O Al Ba O O O O", "tags": "100110101110011100010110001110011100100000011001011110001000101100111110121121111111111222122111222222212111222122212121222111112221211222211122111111111111111111", "positions_angstrom": [[5.959, 0.837, 11.64], [8.084, 5.656, 6.452], [2.458, 1.23, 7.648], [1.37, 1.063, 13.651], [4.125, 6.366, 9.821], [4.621, 7.228, 5.357], [2.249, 2.642, 9.775], [8.967, 0.831, 7.036], [3.758, 6.838, 12.332], [4.82, 9.224, 12.422], [1.359, 1.981, 10.969], [7.81, 8.662, 6.654], [7.625, 8.585, 8.287], [8.325, 7.014, 10.279], [3.019, 6.166, 11.042], [7.954, 8.543, 9.864], [8.011, 5.58, 8.08], [2.859, 3.557, 5.619], [8.404, 7.239, 6.125], [4.5, 7.309, 15.944], [5.014, 1.647, 7.095], [1.061, 8.474, 15.667], [7.911, 2.545, 11.234], [6.356, 9.006, 6.022], [0.539, 3.223, 7.817], [4.599, 8.04, 7.82], [6.279, 2.384, 11.11], [9.217, 4.582, 10.195], [6.146, 9.722, 16.338], [5.016, 5.669, 5.771], [3.93, 6.607, 8.247], [6.812, 8.987, 10.884], [1.228, 7.371, 9.065], [2.511, 4.743, 11.373], [9.648, 1.973, 6.088], [4.716, 5.544, 7.349], [1.013, 0.484, 10.387], [10.43, 6.488, 8.804], [6.643, 5.344, 5.687], [5.637, 10.237, 8.61], [2.336, 6.854, 8.004], [2.965, 3.714, 7.23], [6.07, 1.26, 8.242], [5.461, 3.43, 11.929], [4.123, 8.058, 13.316], [10.417, 3.417, 6.298], [4.815, 8.59, 6.291], [2.452, 9.434, 15.501], [9.85, 0.458, 8.331], [9.302, 9.389, 10.312], [0.313, 10.493, 13.242], [10.508, 2.702, 11.342], [1.825, 7.252, 10.576], [3.967, 4.629, 5.024], [7.546, 1.38, 7.594], [0.984, 8.976, 8.896], [6.312, 9.868, 12.165], [3.644, 0.997, 6.506], [3.87, 9.921, 6.076], [9.304, 4.615, 6.067], [2.22, 1.68, 12.33], [1.226, 3.705, 5.315], [8.995, 5.883, 9.327], [9.132, 3.558, 11.442], [8.76, 9.914, 6.248], [3.258, 1.998, 5.259], [10.5, 10.114, 9.495], [7.251, 9.67, 13.42], [5.939, 2.29, 9.497], [9.166, 4.327, 12.854], [2.795, 8.689, 13.96], [2.073, 2.758, 8.183], [3.28, 5.074, 19.32], [3.602, 9.281, 22.242], [10.536, 6.805, 19.771], [1.426, 5.335, 14.147], [1.849, 8.166, 22.527], [1.717, 2.884, 20.345], [1.752, 7.793, 20.372], [2.877, 2.469, 17.938], [0.982, 2.432, 14.508], [10.102, 8.525, 18.022], [10.73, 2.419, 18.135], [7.288, 3.209, 17.924], [1.706, 9.402, 18.855], [3.711, 1.779, 19.671], [8.746, 8.905, 15.473], [10.6, 0.254, 23.63], [8.849, 4.351, 24.056], [5.348, 4.35, 24.064], [7.23, 8.625, 18.84], [8.851, 1.545, 24.005], [1.852, 9.605, 24.054], [5.407, 7.642, 20.378], [8.588, 0.632, 18.617], [9.173, 3.52, 15.957], [10.599, 9.281, 22.241], [8.848, 9.603, 24.056], [5.349, 6.794, 24.007], [3.601, 5.501, 23.632], [10.597, 1.504, 22.046], [3.602, 0.25, 23.633], [1.846, 6.795, 23.999], [8.866, 2.77, 20.427], [1.846, 1.546, 24.003], [10.472, 1.526, 19.949], [1.583, 4.212, 18.644], [7.313, 5.59, 19.47], [7.1, 0.252, 23.632], [3.602, 4.031, 22.241], [8.848, 2.915, 22.53], [10.282, 0.598, 16.368], [7.096, 4.032, 22.243], [3.601, 1.504, 22.05], [5.35, 9.602, 24.06], [1.419, 1.832, 16.588], [7.094, 6.755, 22.05], [10.419, 4.939, 19.611], [7.097, 9.283, 22.24], [2.146, 0.461, 19.842], [10.599, 6.753, 22.046], [8.848, 8.166, 22.53], [7.098, 5.5, 23.634], [10.282, 4.241, 14.503], [3.505, 8.448, 18.702], [8.578, 1.889, 16.966], [3.768, 8.761, 16.218], [3.602, 6.869, 19.922], [1.852, 4.353, 24.056], [3.601, 6.754, 22.049], [5.353, 1.545, 24.009], [4.847, 0.399, 18.923], [8.851, 6.792, 24.0], [1.381, 6.194, 16.01], [7.155, 3.62, 19.786], [10.601, 4.029, 22.241], [5.35, 8.164, 22.531], [1.851, 2.915, 22.529], [10.6, 5.501, 23.629], [7.666, 1.177, 15.471], [5.444, 9.209, 18.022], [10.398, 10.036, 19.863], [5.349, 2.914, 22.533], [7.098, 1.506, 22.049], [3.66, 4.086, 13.509], [5.51, 7.123, 17.164], [10.125, 9.323, 16.402], [7.124, 7.218, 20.119], [5.16, 7.461, 14.431], [9.87, 8.186, 13.25], [3.409, 6.149, 15.816], [3.762, 9.878, 9.973], [1.281, 6.418, 18.089], [2.419, 0.507, 14.834], [7.391, 10.002, 15.173], [9.906, 6.062, 15.437], [8.856, 9.434, 19.078], [7.76, 5.678, 16.816], [2.068, 10.292, 17.066], [1.37, 4.167, 16.568], [8.854, 7.866, 20.38], [5.332, 2.958, 20.355]]}, "run_times": ["melt and quench of 2 cells with the learned potential PET-MAD, 64 runs (162 atoms): 2,515 to 5,271 s each on 4 vCPUs (AMD EPYC, Intel Xeon).", "r²SCAN relaxation, 128 runs (162 atoms): 84 to 915 s each on 16 vCPUs (AMD EPYC, Intel Xeon).", "HSE06 single point, 4 runs (162 atoms): 379 to 1,149 s each on 16 vCPUs (AMD EPYC, Intel Xeon)."]}